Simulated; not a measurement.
{"formula": "Zn5Al2S8", "space_group": "I-4m2", "property": "band gap under pressure", "method": {"name": "r²SCAN, from cells of slightly less and more volume with the shape and atoms relaxed, at 0 K", "program": "dft", "known_error": "In our tests of r²SCAN on nine mostly stiff crystals without moments, the gap's dE/d ln V was on average 1.0 eV from the measured one and its dE/dP 7 meV per GPa, though a soft crystal's error per GPa can be many times that."}, "notes": ["The remaining notes are on the crystal's structure and ground state.", "The gap in r²SCAN is typically 20 to 30% too narrow, by our tests."], "structure": {"cell": {"a": 7.563, "c": 10.525}, "sites": [["Zn", "2a", 0, 0, 0], ["Zn", "8h", 0.2377, 0.7377, 0.25], ["Al", "4f", 0, 0.5, 0.0085], ["S", "8i", 0.2446, 0, 0.6147], ["S", "8i", 0.2554, 0, 0.1247]], "relaxed_in": "r²SCAN", "starting_structure": "a calculated one, made by putting other elements into a structure from the Materials Project or the Crystallography Open Database and relaxing it with the learned potential PET-OMat"}, "values": {"gap_slope_with_pressure_meV_per_GPa": 88.4, "gap_slope_with_log_volume_eV": -5.81, "least_direct_gap_slope_with_log_volume_eV": -5.81, "hydrostatic_bulk_modulus_GPa": 65.7}, "ground_state": {"method": "r²SCAN", "program": "dft", "energy_above_hull_meV_per_atom": 28, "band_gap_eV": 2.95, "magnetic_order": "none"}, "notes_on_the_results": {"notes": ["With 2% less and more volume (steps of 0.02 in ln V), and the shape and atoms relaxed, the pressure changes by +1.37 and −1.26 GPa, which is a bulk modulus of 65.7 GPa. Each 1% of volume changes a by 0.35% and c by 0.31%.", "The r²SCAN gap changes by +116 meV when squeezed and by −116 meV when stretched, so dE/d ln V is −5.81 eV and dE/dP is 88.4 meV per GPa.", "The gap stays direct, so the least direct gap has nearly the same slope."]}, "run_times": {"this_property": ["r²SCAN relaxation in a fixed cell, 5 runs (15 atoms, 5×5×5 k-mesh): from 11 s (4 steps) to 17 s (5 steps) on 16 vCPUs, summing to 68 s.", "r²SCAN single point with band energies, 3 runs (15 atoms, 3×3×3 k-mesh, bands at 32 k-points): 15 to 18 s each on 4 vCPUs (AMD EPYC), summing to 51 s.", "Together these used 22 vCPU-minutes."]}}